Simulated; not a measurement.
{"formula": "KV3O8", "space_group": "P2_1/m", "property": "Seebeck coefficient against doping and temperature", "of": {"carriers": "electrons"}, "method": {"name": "Boltzmann equation at a constant relaxation time, on r²SCAN's bands with spin–orbit coupling", "program": "The DFT code and BoltzTraP2 26.3.1", "known_error": "In our only tests with gaps over 1 eV in r²SCAN, on three oxides and TiCoSb, whose gaps reach 2.2 eV, it fell short of all 14 measured coefficients, typically by a third. Our checks add no k-points between the lines that a note describes, so a value can occasionally be off by several times what they show, above all where many bands cross near an edge, as in a supercell."}, "notes": ["Each mass is that of one parabolic band with as many electrons and the same conductivity or Seebeck coefficient.", "While one sign of carrier conducts, the coefficient depends on how the relaxation time changes with energy, and not on its length. The second set of values has scattering in proportion to the density of states, which in doped crystals missed measurements by more, nearly always falling short, and sometimes had the wrong sign.", "The highest power factor is sought among the dopings of 10¹⁷ to 10²¹ per cm³ that give the coefficient the carriers' own sign, and leave the Fermi level within 0.5 eV of the gap.", "Doping only moves the Fermi level in the static crystal's bands, which is crude at 10²¹ per cm³. Phonon drag and polarons are left out, and whether the crystal can be so doped or so heated isn't calculated.", "The remaining notes are on the crystal's structure and ground state.", "In our tests on thirteen oxides of pentavalent V, the gap in r²SCAN was from 13% narrower than the measured one to 30% wider, and more often wider."], "caution": "Some of these results are doubtful; see the notes after them.", "structure": {"cell": {"a": 5.001, "b": 8.396, "c": 7.702, "beta": 98.37}, "sites": [["K", "2e", 0.0387, 0.25, 0.4395], ["V", "2e", 0.0735, 0.25, 0.9268], ["V", "4f", 0.4463, 0.5543, 0.1879], ["O", "2e", 0.4068, 0.25, 0.739], ["O", "2e", 0.8901, 0.25, 0.0789], ["O", "4f", 0.1226, 0.6003, 0.2319], ["O", "4f", 0.3179, 0.0877, 0.9942], ["O", "4f", 0.4205, 0.5652, 0.6638]], "relaxed_in": "r²SCAN", "starting_structure": "a calculated one from the Materials Project"}, "values": {"net_doping_per_cm3": [1e+18, 1e+19, 1e+20, 1e+21], "seebeck_coefficient_microvolt_per_K": {"300 K": [-656, -457, -259, -75], "600 K": [-715, -516, -318, -123], "900 K": [-747, -549, -350, -152]}, "seebeck_coefficient_with_scattering_by_density_of_states_microvolt_per_K": {"300 K": [-641, -443, -246, -58], "600 K": [-693, -495, -296, -96], "900 K": [-722, -524, -325, -124]}, "seebeck_coefficient_by_axis_microvolt_per_K": {"best conducting": {"300 K": [-657, -458, -261, -78], "600 K": [-720, -522, -324, -132], "900 K": [-756, -558, -359, -164]}, "second": {"300 K": [-655, -456, -258, -71], "600 K": [-708, -510, -311, -112], "900 K": [-734, -536, -337, -136]}, "third": {"300 K": [-592, -394, -198, null], "600 K": [null, null, null, null], "900 K": [null, null, null, null]}}, "conductivity_over_relaxation_time_1e18_per_ohm_m_s": {"300 K": [0.0086, 0.086, 0.85, 7.4], "600 K": [0.0073, 0.073, 0.72, 6.3], "900 K": [0.0059, 0.059, 0.58, 5.1]}, "conductivity_over_relaxation_time_by_axis_1e18_per_ohm_m_s": {"best conducting": {"300 K": [0.014, 0.14, 1.4, 13], "600 K": [0.012, 0.12, 1.2, 11], "900 K": [0.01, 0.1, 1.0, 9.2]}, "second": {"300 K": [0.011, 0.11, 1.1, 9.6], "600 K": [0.0093, 0.093, 0.91, 7.8], "900 K": [0.0072, 0.072, 0.7, 5.9]}, "third": {"300 K": [0.00016, 0.0016, 0.014, null], "600 K": [null, null, null, null], "900 K": [null, null, null, null]}}, "fermi_level_above_the_conduction_band_bottom_eV": {"300 K": [-0.14, -0.08, -0.02, 0.09], "600 K": [-0.33, -0.21, -0.09, 0.07], "900 K": [-0.54, -0.36, -0.18, 0.03]}, "conductivity_mass_in_electron_masses": {"300 K": [3.3, 3.3, 3.3, 3.8], "600 K": [3.9, 3.9, 3.9, 4.5], "900 K": [4.8, 4.8, 4.9, 5.6]}, "seebeck_mass_in_electron_masses": {"300 K": [3.5, 3.5, 3.4, 2.6], "600 K": [2.8, 2.8, 2.7, 2.3], "900 K": [2.4, 2.4, 2.3, 2.1]}, "highest_power_factor_over_relaxation_time_1e10_W_per_m_K2_s": {"300 K": 6.9, "600 K": 11, "900 K": 12}, "doping_at_that_power_factor_per_cm3": {"300 K": 3e+20, "600 K": 5e+20, "900 K": 7e+20}, "seebeck_coefficient_at_that_power_factor_microvolt_per_K": {"300 K": -172, "600 K": -180, "900 K": -188}, "gap_of_these_bands_eV": 2.31}, "ground_state": {"method": "r²SCAN", "program": "dft", "energy_above_hull_meV_per_atom": 0, "magnetic_order": "none"}, "notes_on_the_results": {"notes": ["The bands have a gap of 2.31 eV, against a gap of 2.31 eV without spin–orbit coupling.", "Within 0.3 eV of their bottom, the conduction bands have minima at the zone-boundary point k = (0.5, 0, −0.5) (one valley). Here k is in the reciprocal axes of the conventional cell. Valleys with a barrier of under 15 meV between them count as one. Where two bands cross, the interpolation can make the crossing look like a valley.", "The sums count the calculated bands' states within 1.2 eV of the band edges, with BoltzTraP2's limit on the Fermi function's argument (fd._FD_XMAX) set to 60. For the second set, our script finds the mean squared velocity at each energy in bins of 0.005 meV, on up to eight randomly shifted k-meshes.", "BoltzTraP2 interpolated the bands from 441 k-points that symmetry leaves distinct, and misses further points near the edges by about 1 meV. The crystal's lattice planes lie up to 8.4 Å apart, so each k-point near a band edge was put on a line of 16 across the zone, at right angles to those planes. As a check, the sums were repeated with lines of half as many, and with a Fourier series that is smoother from one line to the next, each time with other random shifts. That changes the given tables of Seebeck coefficients and conductivities by 5% or less, with a coefficient's size taken as at least 86 μV/K and at most 500. Any that it changes by over 5%, or doesn't give, is null, as is an axis's coefficient wherever its conductivity is. So is any mass or power factor that rests on one, or itself changes by over 10%, or whose best doping isn't settled.", "The values without an axis are for grains of all orientations side by side. In so low a symmetry the axes are the conductivity's principal ones, which are found anew at each doping and temperature. It can conduct under 5% as well along the third as it does at best, so the coefficient there is of little use."]}, "run_times": {"this_property": ["r²SCAN+SOC single point with band energies, 2 runs (24 atoms, 36 k-points): 25 s (bands at 48 k-points) and 71 s (bands at 120 k-points) on 16 vCPUs.", "r²SCAN+SOC single point with band energies, 2 runs (24 atoms, 36 k-points): 74 s (bands at 159 k-points) and 2.7 min (bands at 160 k-points) on 16 vCPUs (Intel Xeon).", "BoltzTraP2, band interpolation and Boltzmann transport, 3 runs (24 atoms, 18 bands): from 20 s to 25 s (both of those: 441 irreducible k-points) on 4 vCPUs (AMD EPYC), summing to 70 s.", "BoltzTraP2, band interpolation and search for valleys (24 atoms, 18 bands, 128 irreducible k-points): 2 s on 4 vCPUs (AMD EPYC).", "Together these used 93 vCPU-minutes."]}}